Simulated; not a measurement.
{"formula": "PbCrO4", "space_group": "P2_1/c", "property": "the elastic constants, and the bulk, shear and Young's moduli", "method": {"name": "small strains, starting from the crystal as relaxed in optB88-vdW", "program": "VASP 6.6.1", "run_in": "optB88-vdW", "as_run": ["VASP strained the relaxed crystal, in optB88-vdW."], "in_general": "The cell is strained slightly along each independent direction, its atoms are relaxed, and the elastic constants are read from the stresses, in the ground state's own method and magnetic order. The moduli are Hill's means for a dense polycrystal at 0 K. They say how a perfect crystal gives at first, and nothing of when it yields or breaks. Our DFT code, VASP or ABINIT gives the forces and stresses, and our own scripts fit the constants to them. Outside our DFT code they also relax the atoms, and they correct VASP's stress for its cutoff."}, "notes": ["VASP strained the relaxed crystal, in optB88-vdW."], "values": {"bulk_modulus_in_GPa": 51, "shear_modulus_in_GPa": 22, "Young's_modulus_in_GPa": 57}, "structure": {"cell": {"a": 6.844, "b": 7.468, "c": 8.765, "beta": 127.34}, "sites": [["Pb", "4e", 0.1756, 0.1445, 0.2765], ["Cr", "4e", 0.3216, 0.6647, 0.2018], ["O", "4e", 0.143, 0.6548, 0.6248], ["O", "4e", 0.1952, 0.5088, 0.2515], ["O", "4e", 0.345, 0.5987, 0.032], ["O", "4e", 0.3949, 0.2121, 0.1111]], "relaxed_in": "optB88-vdW", "starting_structure": "a measured one from the Crystallography Open Database"}, "notes_on_the_results": {"notes": ["Elastic constants in GPa (atoms relaxed under strains of about 1%, x along a and y in the plane of a and b): C₁₁ = 110, C₁₂ = 24.1, C₁₃ = 31.7, C₂₂ = 93.3, C₂₃ = 35.4, C₃₃ = 79.9, C₄₄ = 25.5, C₅₅ = 13.0, C₆₆ = 17.2, C₁₅ = 1.5, C₂₅ = −6.4, C₃₅ = −2.8, C₄₆ = −7.3.", "A polycrystal, by Hill's mean: bulk modulus 51.3 GPa, shear modulus 21.6 GPa, Young's modulus 56.9 GPa, Poisson's ratio 0.31."]}, "run_times": {"this_calculation": ["The learned potential PET-OMat, finite-difference Hessian to precondition DFT's relaxation, 9 runs (24 atoms): 10 to 14 s each on 4 vCPUs (Intel Xeon), summing to 1.7 min.", "VASP, optB88-vdW relaxation in a fixed cell for the elastic constants, 9 runs (24 atoms, 60 k-points): from 5.3 min (2 steps) to 21 min (5 steps) on 32 vCPUs, summing to 1.7 h.", "Together these used 56 vCPU-hours."]}}